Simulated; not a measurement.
{"material": "Cu(001) on ZrO₂-ended BaZrO₃(001) (cubic perovskite structure)", "family": "metal films on oxides and halides", "design": {"metal": "Cu(001)", "substrate": "BaZrO3(001):ZrO2"}, "interface": "Cu(001) on ZrO₂-ended BaZrO₃(001) (cubic perovskite structure)", "metal_structure": "fcc", "model": "A clean film on a clean face, at 0 K. It is strained to a common cell with at least six of its atoms to a layer, and never to a smaller one or a multiple of that, even where the two lattices match, so it usually meets the face at many different sites. The work of adhesion is the work to part them, or twice the metal's surface energy if that is less. The contact angle follows from it by the Young–Dupré equation.", "method": "r²SCAN+rVV10 with PAW at 450 eV, in the DFT code. The learned potential PET-MAD searched for the face's reconstruction and the film's placing, and DFT relaxed the lowest that it found, with the ceramic's lower half held and the film's outer layers rigid. There is no dipole correction. Each material's crystal and surface energy, and an insulator's band edges, were calculated once beforehand, and aren't among this design's timed runs.", "check_against_measurements": {"summary": "The work of adhesion was compared with published wetting, mostly read at second hand (Harding 1970, Ogino 1973, Li 1992, Gladkikh 2015, and others). Nearly all is of liquid drops, whose works were divided by 0.78, the median ratio of the liquids' measured tensions to the calculated surface energies. On 46 pairs, changes were 0.73 J/m² off, against 0.84 for predicting none, but changes of substrate alone were no better than predicting none, and Fe, Co and Ni on silica came out about 1 J/m² too low. So the least change is supported only for a change of metal. A single contact angle, fitted to all pairs, does better, at 0.60. Pairs that reacted in the laboratory were left out, though some are allowed here, such as Ti on MgO. The angle was not scored, and the height and the barrier are unchecked. Three pairs that were found later, on Y₂O₃ and BaTiO₃, were missed by 0.4 to 0.6 J/m², and leave those figures nearly as they are. Only 16 of the listed crystals were compared, so the rest are unchecked, as are films of Sb, Bi and compounds.", "properties": {"work of adhesion": {"bar": "missed, with an error in a change of 0.73 J/m² where at most 0.45 was allowed, and 73% of signs right where 80% were needed", "least_change_taken_as_resolved": "0.8 J/m²"}}, "failed": {"a work of adhesion's change between two substrates": "an error in a change of 0.68 J/m², against a bar of 0.45 and 0.60 for predicting no change"}}, "known_limit": "The work to part is the strained film's, while the metal's surface energy is the unstrained one. The contact angle, the cap on the work of adhesion and any interface energy therefore mix the two, and may be biased where the strain changes the film's area by over 5%, as it does in this cell. The size of that bias wasn't calculated.", "work_of_adhesion_J_per_m2": 1.14, "work_to_part_J_per_m2": 1.14, "work_to_part_before_sides_relax_J_per_m2": 1.51, "work_to_part_by_PET_MAD_J_per_m2": 0.85, "contact_angle_degrees": 116, "metal_surface_energy_J_per_m2": 2.02, "ceramic_surface_energy_mean_of_both_faces_J_per_m2": 1.36, "first_layer_above_highest_ceramic_atom_angstrom": 2.21, "first_layer_to_nearest_ceramic_atom": {"Cu–Ba": {"least_angstrom": 4.33, "mean_angstrom": 4.69}, "Cu–O": {"least_angstrom": 2.06, "mean_angstrom": 2.61}, "Cu–Zr": {"least_angstrom": 2.71, "mean_angstrom": 2.95}}, "area_angstrom2": 87.9, "film_principal_strains": [0.0328, 0.0328], "angle_as_laid_between_film_shortest_in_plane_bond_and_face_shortest_repeat_degrees": 29.7, "k_mesh": [3, 3, 1], "electron_barrier_with_HSE06_edges_eV": 1.43, "ceramic_HSE06_gap_on_its_mesh_eV": 4.71, "barrier_range_over_the_middle_atoms_eV": 0.49, "barrier_definition": "The bulk's HSE06 conduction edge, lined up on the electrostatic potential at the slab's middle atoms, less the slab's r²SCAN+rVV10 Fermi level. The range is the span of those atoms' line-ups. That span is between single sites of a thin, relaxed slab, and isn't the mean's error. In 101 test designs the innermost atoms alone moved the mean by at most about 0.25 eV.", "bulk_HSE06_and_r2SCAN_edges_seconds_on_16_CPUs": 10, "structure_relaxed_by_PET_MAD": {"cell_angstrom": [[4.193, 8.387, 0.0], [-8.387, 4.193, 0.0], [0.0, 0.0, 24.849]], "elements": ["Ba", "Ba", "Ba", "Ba", "Ba", "O", "O", "O", "O", "O", "Zr", "Zr", "Zr", "Zr", "Zr", "O", "O", "O", "O", "O", "O", "O", "O", "O", "O", "Ba", "Ba", "Ba", "Ba", "Ba", "O", "O", "O", "O", "O", "Zr", "Zr", "Zr", "Zr", "Zr", "O", "O", "O", "O", "O", "O", "O", "O", "O", "O", "Cu", "Cu", "Cu", "Cu", "Cu", "Cu", "Cu", "Cu", "Cu", "Cu", "Cu", "Cu", "Cu", "Cu", "Cu", "Cu", "Cu", "Cu", "Cu", "Cu", "Cu", "Cu", "Cu", "Cu", "Cu", "Cu", "Cu", "Cu", "Cu", "Cu", "Cu", "Cu", "Cu", "Cu", "Cu", "Cu", "Cu", "Cu", "Cu", "Cu", "Cu", "Cu", "Cu", "Cu", "Cu", "Cu", "Cu", "Cu", "Cu", "Cu", "Cu", "Cu"], "positions_angstrom": [[-4.195, 4.19, 5.616], [-4.195, 8.383, 5.616], [-4.195, 12.576, 5.616], [-0.001, 4.19, 5.616], [-0.001, 8.383, 5.616], [-2.095, 6.294, 5.5], [-2.095, 10.487, 5.5], [-6.288, 6.294, 5.5], [2.098, 6.294, 5.5], [-2.095, 2.1, 5.5], [-2.097, 6.29, 7.541], [-2.097, 10.483, 7.541], [-6.29, 6.29, 7.541], [2.097, 6.29, 7.541], [-2.097, 2.097, 7.541], [-4.193, 6.29, 7.541], [-4.193, 10.483, 7.541], [0.0, 2.097, 7.541], [0.0, 6.29, 7.541], [-4.193, 2.097, 7.541], [-2.097, 4.193, 7.541], [-2.097, 8.387, 7.541], [-6.29, 4.193, 7.541], [2.097, 4.193, 7.541], [2.097, 8.387, 7.541], [-4.2, 4.2, 9.775], [-4.195, 8.374, 9.705], [0.013, -0.015, 9.723], [-0.014, 4.182, 9.717], [0.011, 8.394, 9.734], [-2.186, 6.194, 9.72], [-2.11, 10.585, 9.731], [-6.19, 6.226, 9.722], [2.185, 6.384, 9.715], [-2.192, 2.094, 9.734], [-2.053, 6.316, 11.737], [-2.123, 10.476, 11.752], [-6.306, 6.327, 11.745], [2.064, 6.26, 11.751], [-2.084, 2.066, 11.752], [-4.159, 6.276, 11.895], [-4.205, 10.698, 11.83], [-0.006, 2.062, 11.536], [-0.002, 6.212, 11.516], [-4.231, 2.14, 11.852], [-2.096, 4.162, 11.882], [-2.122, 8.401, 11.526], [-6.231, 4.234, 11.866], [2.172, 4.205, 11.541], [1.877, 8.388, 11.855], [2.818, 15.542, 14.32], [-0.23, 10.633, 13.904], [-2.608, 9.322, 14.276], [0.347, 14.371, 13.927], [-1.836, 12.804, 13.905], [-4.074, 11.418, 13.91], [-6.227, 10.344, 14.444], [-0.84, 16.591, 14.152], [-2.988, 15.207, 14.34], [-5.143, 13.972, 14.253], [1.116, 8.358, 13.923], [-4.194, 17.578, 14.167], [1.931, 12.237, 13.928], [0.393, 6.736, 15.896], [1.394, 10.289, 15.743], [-0.732, 8.995, 15.779], [2.258, 13.755, 15.819], [0.073, 12.466, 15.685], [-2.1, 11.174, 15.752], [-4.362, 9.901, 15.884], [0.969, 15.958, 15.834], [-1.193, 14.64, 15.819], [-3.403, 13.301, 15.799], [-5.678, 12.199, 15.851], [-2.508, 16.951, 15.932], [-4.82, 15.78, 15.829], [2.835, 15.537, 17.569], [-0.391, 10.698, 17.569], [-2.648, 9.408, 17.569], [0.577, 14.247, 17.569], [-1.681, 12.956, 17.569], [-3.939, 11.666, 17.569], [-6.197, 10.376, 17.569], [-0.713, 16.505, 17.569], [-2.971, 15.214, 17.569], [-5.229, 13.924, 17.569], [0.9, 8.441, 17.569], [-4.261, 17.472, 17.569], [1.867, 11.989, 17.569], [0.416, 6.666, 19.35], [1.384, 10.215, 19.35], [-0.874, 8.924, 19.35], [2.351, 13.763, 19.35], [0.093, 12.473, 19.35], [-2.165, 11.182, 19.35], [-4.423, 9.892, 19.35], [1.061, 16.021, 19.35], [-1.197, 14.73, 19.35], [-3.455, 13.44, 19.35], [-5.713, 12.15, 19.35], [-2.487, 16.988, 19.35], [-4.745, 15.698, 19.35]]}, "structure_relaxed_by_DFT": {"cell_angstrom": [[4.193, 8.387, 0.0], [-8.387, 4.193, 0.0], [0.0, 0.0, 24.849]], "elements": ["Ba", "Ba", "Ba", "Ba", "Ba", "O", "O", "O", "O", "O", "Zr", "Zr", "Zr", "Zr", "Zr", "O", "O", "O", "O", "O", "O", "O", "O", "O", "O", "Ba", "Ba", "Ba", "Ba", "Ba", "O", "O", "O", "O", "O", "Zr", "Zr", "Zr", "Zr", "Zr", "O", "O", "O", "O", "O", "O", "O", "O", "O", "O", "Cu", "Cu", "Cu", "Cu", "Cu", "Cu", "Cu", "Cu", "Cu", "Cu", "Cu", "Cu", "Cu", "Cu", "Cu", "Cu", "Cu", "Cu", "Cu", "Cu", "Cu", "Cu", "Cu", "Cu", "Cu", "Cu", "Cu", "Cu", "Cu", "Cu", "Cu", "Cu", "Cu", "Cu", "Cu", "Cu", "Cu", "Cu", "Cu", "Cu", "Cu", "Cu", "Cu", "Cu", "Cu", "Cu", "Cu", "Cu", "Cu", "Cu", "Cu", "Cu"], "positions_angstrom": [[-4.195, 4.19, 5.616], [-4.195, 8.383, 5.616], [-4.195, 12.576, 5.616], [-0.001, 4.19, 5.616], [-0.001, 8.383, 5.616], [-2.095, 6.294, 5.5], [-2.095, 10.487, 5.5], [-6.288, 6.294, 5.5], [2.098, 6.294, 5.5], [-2.095, 2.1, 5.5], [-2.097, 6.29, 7.541], [-2.097, 10.483, 7.541], [-6.29, 6.29, 7.541], [2.097, 6.29, 7.541], [-2.097, 2.097, 7.541], [-4.193, 6.29, 7.541], [-4.193, 10.483, 7.541], [0.0, 2.097, 7.541], [0.0, 6.29, 7.541], [-4.193, 2.097, 7.541], [-2.097, 4.193, 7.541], [-2.097, 8.387, 7.541], [-6.29, 4.193, 7.541], [2.097, 4.193, 7.541], [2.097, 8.387, 7.541], [-4.204, 4.204, 9.783], [-4.192, 8.372, 9.706], [0.017, -0.007, 9.721], [-0.023, 4.177, 9.722], [0.007, 8.4, 9.734], [-2.202, 6.196, 9.7], [-2.118, 10.587, 9.714], [-6.19, 6.217, 9.703], [2.199, 6.408, 9.699], [-2.195, 2.09, 9.717], [-2.054, 6.317, 11.714], [-2.129, 10.488, 11.733], [-6.303, 6.338, 11.726], [2.059, 6.266, 11.718], [-2.092, 2.067, 11.733], [-4.163, 6.276, 11.888], [-4.211, 10.714, 11.838], [-0.012, 2.057, 11.536], [-0.006, 6.219, 11.484], [-4.238, 2.157, 11.844], [-2.109, 4.165, 11.87], [-2.122, 8.405, 11.53], [-6.226, 4.241, 11.856], [2.162, 4.213, 11.503], [1.855, 8.392, 11.865], [2.836, 15.54, 14.293], [-0.252, 10.63, 13.894], [-2.614, 9.305, 14.246], [0.379, 14.357, 13.921], [-1.819, 12.828, 13.893], [-4.056, 11.431, 13.915], [-6.219, 10.332, 14.421], [-0.819, 16.566, 14.173], [-2.989, 15.216, 14.319], [-5.129, 13.958, 14.225], [1.113, 8.358, 13.915], [-4.198, 17.56, 14.174], [1.937, 12.212, 13.92], [0.405, 6.736, 15.856], [1.397, 10.278, 15.689], [-0.746, 8.983, 15.756], [2.26, 13.754, 15.772], [0.076, 12.46, 15.664], [-2.099, 11.166, 15.693], [-4.366, 9.89, 15.855], [0.995, 15.962, 15.813], [-1.192, 14.63, 15.772], [-3.406, 13.31, 15.774], [-5.671, 12.184, 15.816], [-2.512, 16.953, 15.902], [-4.813, 15.758, 15.805], [2.838, 15.532, 17.512], [-0.388, 10.693, 17.512], [-2.646, 9.403, 17.512], [0.58, 14.242, 17.512], [-1.678, 12.951, 17.512], [-3.936, 11.661, 17.512], [-6.194, 10.371, 17.512], [-0.71, 16.5, 17.512], [-2.968, 15.209, 17.512], [-5.226, 13.919, 17.512], [0.902, 8.436, 17.512], [-4.259, 17.467, 17.512], [1.87, 11.984, 17.512], [0.418, 6.661, 19.293], [1.386, 10.21, 19.293], [-0.872, 8.919, 19.293], [2.354, 13.758, 19.293], [0.096, 12.468, 19.293], [-2.162, 11.177, 19.293], [-4.42, 9.887, 19.293], [1.064, 16.016, 19.293], [-1.194, 14.725, 19.293], [-3.452, 13.435, 19.293], [-5.71, 12.145, 19.293], [-2.484, 16.983, 19.293], [-4.742, 15.693, 19.293]]}, "run_times": ["search of a film's placings with PET-MAD, 2 runs (102 atoms): 68 to 81 s each on 16 vCPUs (AMD EPYC).", "r²SCAN+rVV10 relaxation of a slab, 10 runs (50 to 102 atoms): 41 to 399 s each on 16 vCPUs (AMD EPYC, Intel Xeon).", "r²SCAN+rVV10 levels of a slab (102 atoms): 83 s on 16 vCPUs (AMD EPYC)."]}